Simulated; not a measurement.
{"series": "dissociative adsorption, as the site's atoms change (reaction: SiH₄(g) → SiH₃* + H*; crystal: Si; face: (110); cover of the other sites: H; site: two bonded surface atoms)", "what_changes": "the site's atoms", "about": "These values are gathered from the members' own records, and the series may have further members that aren't given here. A pair of members is compared in the methods that have both. The methods disagree on it if two put it in opposite orders, each by more than any stated margin, and it's otherwise too close to tell if one is within that margin. Signs are counted likewise. A percentage is null where the mean size is within the margin. Agreement between methods doesn't show that they're right.", "quantities": [{"quantity": "the barrier from the lowest earlier minimum on the surface to the saddle, in eV", "methods_and_checks": ["Plane-wave PAW DFT on slabs in the DFT code, with no zero-point terms. A learned potential proposed the structures, r²SCAN+rVV10 converged them, and any other method is a single point on those. This sort of step missed our check against measurements. Against 3 measured activation energies of hydrides' and HCl's sticking on Si(001) and Ge(001), with zero-point terms added and the lowest of our mechanisms for each, r²SCAN+rVV10 was off by 0.33 eV on average (98% of their mean size), and too low in each. On the same structures the error was 0.26 eV (77%) in HSE06-D3(BJ), 0.21 eV (62%) in rev-vdW-DF2, 0.19 eV (57%) in RPBE. An apparent activation energy of sticking is only a rough measure of the saddle's energy from the gas. RPBE has no dispersion term, so can put a state that dispersion binds, as it does a large adsorbed molecule, far too high. The methods' agreement is therefore also counted without it. A value “on a cluster” is a hybrid's on the slab, corrected to the named method on a cluster that is cut from it, and so isn't independent of that hybrid's."], "members": [{"member": "at two bonded surface atoms (bare Ge and bare Ge)", "r²SCAN+rVV10": 0.67, "CCSD(T) on a cluster": 0.82, "HSE06-D3(BJ)": 0.74, "rev-vdW-DF2": 0.81, "RPBE": 0.77, "ωB97M-V on a cluster": 0.86}, {"member": "at two bonded surface atoms (bare Si and bare Ge)", "r²SCAN+rVV10": 0.41, "CCSD(T) on a cluster": 0.57, "HSE06-D3(BJ)": 0.46, "rev-vdW-DF2": 0.51, "RPBE": 0.44, "ωB97M-V on a cluster": 0.59}, {"member": "at two bonded surface atoms (bare Si and bare Si)", "r²SCAN+rVV10": 0.33, "CCSD(T) on a cluster": 0.47, "HSE06-D3(BJ)": 0.36, "rev-vdW-DF2": 0.42, "RPBE": 0.34, "ωB97M-V on a cluster": 0.48}], "agreement": {"margin": 0.03, "all methods but CCSD(T) on a cluster and RPBE and ωB97M-V on a cluster": {"on_each_member's_sign": {"agree": 3, "disagree": 0}, "on_each_pair's_order": {"agree": 3, "disagree": 0}}, "all methods": {"on_each_member's_sign": {"agree": 3, "disagree": 0}, "on_each_pair's_order": {"agree": 3, "disagree": 0}}, "HSE06-D3(BJ) against r²SCAN+rVV10": {"on_each_member's_sign": {"agree": 3, "disagree": 0}, "on_each_pair's_order": {"agree": 3, "disagree": 0}, "mean_difference": 0.05, "mean_absolute_difference_as_percent_of_the_mean_size": 10.6, "mean_absolute_difference_in_changes_between_members_as_percent_of_their_mean_size": 11.8}, "rev-vdW-DF2 against r²SCAN+rVV10": {"on_each_member's_sign": {"agree": 3, "disagree": 0}, "on_each_pair's_order": {"agree": 3, "disagree": 0}, "mean_difference": 0.11, "mean_absolute_difference_as_percent_of_the_mean_size": 23.4, "mean_absolute_difference_in_changes_between_members_as_percent_of_their_mean_size": 14.7}, "CCSD(T) on a cluster against r²SCAN+rVV10": {"on_each_member's_sign": {"agree": 3, "disagree": 0}, "on_each_pair's_order": {"agree": 3, "disagree": 0}, "mean_difference": 0.15, "mean_absolute_difference_as_percent_of_the_mean_size": 31.9, "mean_absolute_difference_in_changes_between_members_as_percent_of_their_mean_size": 5.9}, "RPBE against r²SCAN+rVV10": {"on_each_member's_sign": {"agree": 3, "disagree": 0}, "on_each_pair's_order": {"agree": 3, "disagree": 0}, "mean_difference": 0.0467, "mean_absolute_difference_as_percent_of_the_mean_size": 9.9, "mean_absolute_difference_in_changes_between_members_as_percent_of_their_mean_size": 26.5}, "ωB97M-V on a cluster against r²SCAN+rVV10": {"on_each_member's_sign": {"agree": 3, "disagree": 0}, "on_each_pair's_order": {"agree": 3, "disagree": 0}, "mean_difference": 0.173, "mean_absolute_difference_as_percent_of_the_mean_size": 36.9, "mean_absolute_difference_in_changes_between_members_as_percent_of_their_mean_size": 11.8}}}, {"quantity": "the largest rise on the whole way from the reactants to the products, any desorption included, in eV", "methods_and_checks": ["Plane-wave PAW DFT on slabs in the DFT code, with no zero-point terms. A learned potential proposed the structures, r²SCAN+rVV10 converged them, and any other method is a single point on those. This sort of step missed our check against measurements. Against 3 measured activation energies of hydrides' and HCl's sticking on Si(001) and Ge(001), with zero-point terms added and the lowest of our mechanisms for each, r²SCAN+rVV10 was off by 0.33 eV on average (98% of their mean size), and too low in each. On the same structures the error was 0.26 eV (77%) in HSE06-D3(BJ), 0.21 eV (62%) in rev-vdW-DF2, 0.19 eV (57%) in RPBE. An apparent activation energy of sticking is only a rough measure of the saddle's energy from the gas. RPBE has no dispersion term, so can put a state that dispersion binds, as it does a large adsorbed molecule, far too high. The methods' agreement is therefore also counted without it. A value “on a cluster” is a hybrid's on the slab, corrected to the named method on a cluster that is cut from it, and so isn't independent of that hybrid's."], "members": [{"member": "at two bonded surface atoms (bare Ge and bare Ge)", "r²SCAN+rVV10": 0.67, "CCSD(T) on a cluster": 0.82, "HSE06-D3(BJ)": 0.74, "rev-vdW-DF2": 0.81, "RPBE": 0.96, "ωB97M-V on a cluster": 0.86}, {"member": "at two bonded surface atoms (bare Si and bare Ge)", "r²SCAN+rVV10": 0.41, "CCSD(T) on a cluster": 0.57, "HSE06-D3(BJ)": 0.46, "rev-vdW-DF2": 0.51, "RPBE": 0.61, "ωB97M-V on a cluster": 0.59}, {"member": "at two bonded surface atoms (bare Si and bare Si)", "r²SCAN+rVV10": 0.33, "CCSD(T) on a cluster": 0.47, "HSE06-D3(BJ)": 0.36, "rev-vdW-DF2": 0.42, "RPBE": 0.48, "ωB97M-V on a cluster": 0.48}], "agreement": {"margin": 0.03, "all methods but CCSD(T) on a cluster and RPBE and ωB97M-V on a cluster": {"on_each_member's_sign": {"agree": 3, "disagree": 0}, "on_each_pair's_order": {"agree": 3, "disagree": 0}}, "all methods": {"on_each_member's_sign": {"agree": 3, "disagree": 0}, "on_each_pair's_order": {"agree": 3, "disagree": 0}}, "HSE06-D3(BJ) against r²SCAN+rVV10": {"on_each_member's_sign": {"agree": 3, "disagree": 0}, "on_each_pair's_order": {"agree": 3, "disagree": 0}, "mean_difference": 0.05, "mean_absolute_difference_as_percent_of_the_mean_size": 10.6, "mean_absolute_difference_in_changes_between_members_as_percent_of_their_mean_size": 11.8}, "rev-vdW-DF2 against r²SCAN+rVV10": {"on_each_member's_sign": {"agree": 3, "disagree": 0}, "on_each_pair's_order": {"agree": 3, "disagree": 0}, "mean_difference": 0.11, "mean_absolute_difference_as_percent_of_the_mean_size": 23.4, "mean_absolute_difference_in_changes_between_members_as_percent_of_their_mean_size": 14.7}, "CCSD(T) on a cluster against r²SCAN+rVV10": {"on_each_member's_sign": {"agree": 3, "disagree": 0}, "on_each_pair's_order": {"agree": 3, "disagree": 0}, "mean_difference": 0.15, "mean_absolute_difference_as_percent_of_the_mean_size": 31.9, "mean_absolute_difference_in_changes_between_members_as_percent_of_their_mean_size": 5.9}, "RPBE against r²SCAN+rVV10": {"on_each_member's_sign": {"agree": 3, "disagree": 0}, "on_each_pair's_order": {"agree": 3, "disagree": 0}, "mean_difference": 0.213, "mean_absolute_difference_as_percent_of_the_mean_size": 45.4, "mean_absolute_difference_in_changes_between_members_as_percent_of_their_mean_size": 41.2}, "ωB97M-V on a cluster against r²SCAN+rVV10": {"on_each_member's_sign": {"agree": 3, "disagree": 0}, "on_each_pair's_order": {"agree": 3, "disagree": 0}, "mean_difference": 0.173, "mean_absolute_difference_as_percent_of_the_mean_size": 36.9, "mean_absolute_difference_in_changes_between_members_as_percent_of_their_mean_size": 11.8}}}, {"quantity": "the saddle's energy from the gas, in eV", "methods_and_checks": ["Plane-wave PAW DFT on slabs in the DFT code, with no zero-point terms. A learned potential proposed the structures, r²SCAN+rVV10 converged them, and any other method is a single point on those. This sort of step missed our check against measurements. Against 3 measured activation energies of hydrides' and HCl's sticking on Si(001) and Ge(001), with zero-point terms added and the lowest of our mechanisms for each, r²SCAN+rVV10 was off by 0.33 eV on average (98% of their mean size), and too low in each. On the same structures the error was 0.26 eV (77%) in HSE06-D3(BJ), 0.21 eV (62%) in rev-vdW-DF2, 0.19 eV (57%) in RPBE. An apparent activation energy of sticking is only a rough measure of the saddle's energy from the gas. RPBE has no dispersion term, so can put a state that dispersion binds, as it does a large adsorbed molecule, far too high. The methods' agreement is therefore also counted without it. A value “on a cluster” is a hybrid's on the slab, corrected to the named method on a cluster that is cut from it, and so isn't independent of that hybrid's."], "members": [{"member": "at two bonded surface atoms (bare Ge and bare Ge)", "r²SCAN+rVV10": 0.36, "CCSD(T) on a cluster": 0.49, "HSE06-D3(BJ)": 0.31, "rev-vdW-DF2": 0.52, "RPBE": 0.96, "ωB97M-V on a cluster": 0.48}, {"member": "at two bonded surface atoms (bare Si and bare Ge)", "r²SCAN+rVV10": 0.05, "CCSD(T) on a cluster": 0.23, "HSE06-D3(BJ)": 0.0, "rev-vdW-DF2": 0.19, "RPBE": 0.61, "ωB97M-V on a cluster": 0.18}, {"member": "at two bonded surface atoms (bare Si and bare Si)", "r²SCAN+rVV10": -0.03, "CCSD(T) on a cluster": 0.15, "HSE06-D3(BJ)": -0.1, "rev-vdW-DF2": 0.09, "RPBE": 0.48, "ωB97M-V on a cluster": 0.08}], "agreement": {"margin": 0.03, "all methods but CCSD(T) on a cluster and RPBE and ωB97M-V on a cluster": {"on_each_member's_sign": {"agree": 1, "disagree": 1, "too_close_to_tell": 1}, "on_each_pair's_order": {"agree": 3, "disagree": 0}}, "all methods": {"on_each_member's_sign": {"agree": 1, "disagree": 1, "too_close_to_tell": 1}, "on_each_pair's_order": {"agree": 3, "disagree": 0}}, "HSE06-D3(BJ) against r²SCAN+rVV10": {"on_each_member's_sign": {"agree": 1, "disagree": 0, "too_close_to_tell": 2}, "on_each_pair's_order": {"agree": 3, "disagree": 0}, "mean_difference": -0.0567, "mean_absolute_difference_as_percent_of_the_mean_size": 38.6, "mean_absolute_difference_in_changes_between_members_as_percent_of_their_mean_size": 5.1}, "rev-vdW-DF2 against r²SCAN+rVV10": {"on_each_member's_sign": {"agree": 2, "disagree": 0, "too_close_to_tell": 1}, "on_each_pair's_order": {"agree": 3, "disagree": 0}, "mean_difference": 0.14, "mean_absolute_difference_as_percent_of_the_mean_size": 95.5, "mean_absolute_difference_in_changes_between_members_as_percent_of_their_mean_size": 10.3}, "CCSD(T) on a cluster against r²SCAN+rVV10": {"on_each_member's_sign": {"agree": 2, "disagree": 0, "too_close_to_tell": 1}, "on_each_pair's_order": {"agree": 3, "disagree": 0}, "mean_difference": 0.163, "mean_absolute_difference_as_percent_of_the_mean_size": 111.4, "mean_absolute_difference_in_changes_between_members_as_percent_of_their_mean_size": 12.8}, "RPBE against r²SCAN+rVV10": {"on_each_member's_sign": {"agree": 2, "disagree": 0, "too_close_to_tell": 1}, "on_each_pair's_order": {"agree": 3, "disagree": 0}, "mean_difference": 0.557, "mean_absolute_difference_as_percent_of_the_mean_size": 379.5, "mean_absolute_difference_in_changes_between_members_as_percent_of_their_mean_size": 23.1}, "ωB97M-V on a cluster against r²SCAN+rVV10": {"on_each_member's_sign": {"agree": 2, "disagree": 0, "too_close_to_tell": 1}, "on_each_pair's_order": {"agree": 3, "disagree": 0}, "mean_difference": 0.12, "mean_absolute_difference_as_percent_of_the_mean_size": 81.8, "mean_absolute_difference_in_changes_between_members_as_percent_of_their_mean_size": 5.1}}}, {"quantity": "the adsorption energy, in eV", "methods_and_checks": ["Plane-wave PAW DFT on slabs in the DFT code, with no zero-point terms. A learned potential proposed the structures, r²SCAN+rVV10 converged them, and any other method is a single point on those. This sort of step missed our check against measurements. Against 3 measured activation energies of hydrides' and HCl's sticking on Si(001) and Ge(001), with zero-point terms added and the lowest of our mechanisms for each, r²SCAN+rVV10 was off by 0.33 eV on average (98% of their mean size), and too low in each. On the same structures the error was 0.26 eV (77%) in HSE06-D3(BJ), 0.21 eV (62%) in rev-vdW-DF2, 0.19 eV (57%) in RPBE. An apparent activation energy of sticking is only a rough measure of the saddle's energy from the gas. RPBE has no dispersion term, so can put a state that dispersion binds, as it does a large adsorbed molecule, far too high. The methods' agreement is therefore also counted without it. A value “on a cluster” is a hybrid's on the slab, corrected to the named method on a cluster that is cut from it, and so isn't independent of that hybrid's."], "members": [{"member": "at two bonded surface atoms (bare Ge and bare Ge)", "r²SCAN+rVV10": -0.32, "CCSD(T) on a cluster": -0.33, "HSE06-D3(BJ)": -0.43, "rev-vdW-DF2": -0.29, "RPBE": 0.18, "ωB97M-V on a cluster": -0.38}, {"member": "at two bonded surface atoms (bare Si and bare Ge)", "r²SCAN+rVV10": -0.37, "CCSD(T) on a cluster": -0.34, "HSE06-D3(BJ)": -0.46, "rev-vdW-DF2": -0.32, "RPBE": 0.17, "ωB97M-V on a cluster": -0.41}, {"member": "at two bonded surface atoms (bare Si and bare Si)", "r²SCAN+rVV10": -0.36, "CCSD(T) on a cluster": -0.32, "HSE06-D3(BJ)": -0.46, "rev-vdW-DF2": -0.33, "RPBE": 0.14, "ωB97M-V on a cluster": -0.4}], "agreement": {"margin": 0.03, "all methods but CCSD(T) on a cluster and RPBE and ωB97M-V on a cluster": {"on_each_member's_sign": {"agree": 3, "disagree": 0}, "on_each_pair's_order": {"agree": 0, "disagree": 0, "too_close_to_tell": 3}}, "all methods": {"on_each_member's_sign": {"agree": 0, "disagree": 3}, "on_each_pair's_order": {"agree": 0, "disagree": 0, "too_close_to_tell": 3}}, "HSE06-D3(BJ) against r²SCAN+rVV10": {"on_each_member's_sign": {"agree": 3, "disagree": 0}, "on_each_pair's_order": {"agree": 0, "disagree": 0, "too_close_to_tell": 3}, "mean_difference": -0.1, "mean_absolute_difference_as_percent_of_the_mean_size": 28.6, "mean_absolute_difference_in_changes_between_members_as_percent_of_their_mean_size": 40.0}, "rev-vdW-DF2 against r²SCAN+rVV10": {"on_each_member's_sign": {"agree": 3, "disagree": 0}, "on_each_pair's_order": {"agree": 1, "disagree": 0, "too_close_to_tell": 2}, "mean_difference": 0.0367, "mean_absolute_difference_as_percent_of_the_mean_size": 10.5, "mean_absolute_difference_in_changes_between_members_as_percent_of_their_mean_size": 40.0}, "CCSD(T) on a cluster against r²SCAN+rVV10": {"on_each_member's_sign": {"agree": 3, "disagree": 0}, "on_each_pair's_order": {"agree": 0, "disagree": 0, "too_close_to_tell": 3}, "mean_difference": 0.02, "mean_absolute_difference_as_percent_of_the_mean_size": 7.6, "mean_absolute_difference_in_changes_between_members_as_percent_of_their_mean_size": 100.0}, "RPBE against r²SCAN+rVV10": {"on_each_member's_sign": {"agree": 0, "disagree": 3}, "on_each_pair's_order": {"agree": 1, "disagree": 0, "too_close_to_tell": 2}, "mean_difference": 0.513, "mean_absolute_difference_as_percent_of_the_mean_size": 146.7, "mean_absolute_difference_in_changes_between_members_as_percent_of_their_mean_size": 80.0}, "ωB97M-V on a cluster against r²SCAN+rVV10": {"on_each_member's_sign": {"agree": 3, "disagree": 0}, "on_each_pair's_order": {"agree": 0, "disagree": 0, "too_close_to_tell": 3}, "mean_difference": -0.0467, "mean_absolute_difference_as_percent_of_the_mean_size": 13.3, "mean_absolute_difference_in_changes_between_members_as_percent_of_their_mean_size": 40.0}}}, {"quantity": "the reaction energy, in eV", "methods_and_checks": ["Plane-wave PAW DFT on slabs in the DFT code, with no zero-point terms. A learned potential proposed the structures, r²SCAN+rVV10 converged them, and any other method is a single point on those. This sort of step missed our check against measurements. Against 3 measured activation energies of hydrides' and HCl's sticking on Si(001) and Ge(001), with zero-point terms added and the lowest of our mechanisms for each, r²SCAN+rVV10 was off by 0.33 eV on average (98% of their mean size), and too low in each. On the same structures the error was 0.26 eV (77%) in HSE06-D3(BJ), 0.21 eV (62%) in rev-vdW-DF2, 0.19 eV (57%) in RPBE. An apparent activation energy of sticking is only a rough measure of the saddle's energy from the gas. RPBE has no dispersion term, so can put a state that dispersion binds, as it does a large adsorbed molecule, far too high. The methods' agreement is therefore also counted without it. A value “on a cluster” is a hybrid's on the slab, corrected to the named method on a cluster that is cut from it, and so isn't independent of that hybrid's."], "members": [{"member": "at two bonded surface atoms (bare Ge and bare Ge)", "r²SCAN+rVV10": -1.74, "CCSD(T) on a cluster": -1.82, "HSE06-D3(BJ)": -1.85, "rev-vdW-DF2": -1.4, "RPBE": -0.93, "ωB97M-V on a cluster": -1.8}, {"member": "at two bonded surface atoms (bare Si and bare Ge)", "r²SCAN+rVV10": -2.06, "CCSD(T) on a cluster": -2.12, "HSE06-D3(BJ)": -2.16, "rev-vdW-DF2": -1.77, "RPBE": -1.3, "ωB97M-V on a cluster": -2.12}, {"member": "at two bonded surface atoms (bare Si and bare Si)", "r²SCAN+rVV10": -2.36, "CCSD(T) on a cluster": -2.35, "HSE06-D3(BJ)": -2.44, "rev-vdW-DF2": -2.13, "RPBE": -1.68, "ωB97M-V on a cluster": -2.35}], "agreement": {"margin": 0.03, "all methods but CCSD(T) on a cluster and RPBE and ωB97M-V on a cluster": {"on_each_member's_sign": {"agree": 3, "disagree": 0}, "on_each_pair's_order": {"agree": 3, "disagree": 0}}, "all methods": {"on_each_member's_sign": {"agree": 3, "disagree": 0}, "on_each_pair's_order": {"agree": 3, "disagree": 0}}, "HSE06-D3(BJ) against r²SCAN+rVV10": {"on_each_member's_sign": {"agree": 3, "disagree": 0}, "on_each_pair's_order": {"agree": 3, "disagree": 0}, "mean_difference": -0.0967, "mean_absolute_difference_as_percent_of_the_mean_size": 4.7, "mean_absolute_difference_in_changes_between_members_as_percent_of_their_mean_size": 4.8}, "rev-vdW-DF2 against r²SCAN+rVV10": {"on_each_member's_sign": {"agree": 3, "disagree": 0}, "on_each_pair's_order": {"agree": 3, "disagree": 0}, "mean_difference": 0.287, "mean_absolute_difference_as_percent_of_the_mean_size": 14.0, "mean_absolute_difference_in_changes_between_members_as_percent_of_their_mean_size": 17.7}, "CCSD(T) on a cluster against r²SCAN+rVV10": {"on_each_member's_sign": {"agree": 3, "disagree": 0}, "on_each_pair's_order": {"agree": 3, "disagree": 0}, "mean_difference": -0.0433, "mean_absolute_difference_as_percent_of_the_mean_size": 2.4, "mean_absolute_difference_in_changes_between_members_as_percent_of_their_mean_size": 14.5}, "RPBE against r²SCAN+rVV10": {"on_each_member's_sign": {"agree": 3, "disagree": 0}, "on_each_pair's_order": {"agree": 3, "disagree": 0}, "mean_difference": 0.75, "mean_absolute_difference_as_percent_of_the_mean_size": 36.5, "mean_absolute_difference_in_changes_between_members_as_percent_of_their_mean_size": 21.0}, "ωB97M-V on a cluster against r²SCAN+rVV10": {"on_each_member's_sign": {"agree": 3, "disagree": 0}, "on_each_pair's_order": {"agree": 3, "disagree": 0}, "mean_difference": -0.0367, "mean_absolute_difference_as_percent_of_the_mean_size": 2.1, "mean_absolute_difference_in_changes_between_members_as_percent_of_their_mean_size": 11.3}}}]}